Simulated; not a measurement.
{"series": "on α-cristobalite SiO₂(101) with 4.9 single silanols per nm²: first AlMe₂(OiPr) monomer binds at O–H and loses Me as CH₄; and in this step the radical R takes a hydrogen from the grafted group's Me", "what_changes": "the radical R", "about": "These values are gathered from the members' own records, and the series may have further members that aren't given here. A pair of members is compared in the methods that have both. The methods disagree on it if two put it in opposite orders, each by more than any stated margin, and it's otherwise too close to tell if one is within that margin. Signs are counted likewise. A percentage is null where the mean size is within the margin. Agreement between methods doesn't show that they're right.", "quantities": [{"quantity": "the barrier from the lowest earlier minimum on the surface to the saddle, in eV", "methods_and_checks": ["Plane-wave PAW DFT on slabs in the DFT code, with no zero-point terms. A learned potential proposed the structures, r²SCAN+rVV10 converged them, and any other method is a single point on those. This sort of step hasn't been checked against measurements. Where 17 of our saddles' energies from the gas were set against experiments, mostly for small molecules on silicon and metals, r²SCAN+rVV10 was off by 0.38 eV on average (70% of their mean size), and too low in 16. On the same structures the error was 0.30 eV (55%) in rev-vdW-DF2, 0.28 eV (51%) in RPBE. RPBE has no dispersion term, so can put a state that dispersion binds, as it does a large adsorbed molecule, far too high. The methods' agreement is therefore also counted without it."], "members": [{"member": "H", "note": "Its radical was aimed by rule, with no wider search.", "r²SCAN+rVV10": 0.17, "HSE06-D3(BJ)": 0.27, "rev-vdW-DF2": 0.11, "RPBE": 0.15}, {"member": "O", "note": "Its own record lists a doubt. Its radical was aimed by rule, with no wider search.", "r²SCAN+rVV10": 0.05, "HSE06-D3(BJ)": 0.12, "rev-vdW-DF2": 0.0, "RPBE": 0.05, "ωB97M-V": 0.23}]}, {"quantity": "the largest rise on the whole way from the reactants to the products, any desorption included, in eV", "methods_and_checks": ["Plane-wave PAW DFT on slabs in the DFT code, with no zero-point terms. A learned potential proposed the structures, r²SCAN+rVV10 converged them, and any other method is a single point on those. This sort of step hasn't been checked against measurements. Where 17 of our saddles' energies from the gas were set against experiments, mostly for small molecules on silicon and metals, r²SCAN+rVV10 was off by 0.38 eV on average (70% of their mean size), and too low in 16. On the same structures the error was 0.30 eV (55%) in rev-vdW-DF2, 0.28 eV (51%) in RPBE. RPBE has no dispersion term, so can put a state that dispersion binds, as it does a large adsorbed molecule, far too high. The methods' agreement is therefore also counted without it."], "members": [{"member": "H", "note": "Its radical was aimed by rule, with no wider search.", "r²SCAN+rVV10": 0.17, "HSE06-D3(BJ)": 0.27, "rev-vdW-DF2": 0.11, "RPBE": 0.23, "ωB97M-V": 0.39}, {"member": "O", "note": "Its own record lists a doubt. Its radical was aimed by rule, with no wider search.", "r²SCAN+rVV10": 0.23, "HSE06-D3(BJ)": 0.18, "rev-vdW-DF2": 0.26, "RPBE": 0.06, "ωB97M-V": 0.23}], "agreement": {"margin": 0.03, "all methods but RPBE": {"on_each_member's_sign": {"agree": 2, "disagree": 0}, "on_each_pair's_order": {"agree": 0, "disagree": 1}}, "all methods": {"on_each_member's_sign": {"agree": 2, "disagree": 0}, "on_each_pair's_order": {"agree": 0, "disagree": 1}}, "HSE06-D3(BJ) against r²SCAN+rVV10": {"on_each_member's_sign": {"agree": 2, "disagree": 0}, "on_each_pair's_order": {"agree": 0, "disagree": 1}, "mean_difference": 0.025, "mean_absolute_difference_as_percent_of_the_mean_size": 37.5, "mean_absolute_difference_in_changes_between_members_as_percent_of_their_mean_size": 250.0}, "rev-vdW-DF2 against r²SCAN+rVV10": {"on_each_member's_sign": {"agree": 2, "disagree": 0}, "on_each_pair's_order": {"agree": 1, "disagree": 0}, "mean_difference": -0.015, "mean_absolute_difference_as_percent_of_the_mean_size": 22.5, "mean_absolute_difference_in_changes_between_members_as_percent_of_their_mean_size": 150.0}, "ωB97M-V against r²SCAN+rVV10": {"on_each_member's_sign": {"agree": 2, "disagree": 0}, "on_each_pair's_order": {"agree": 0, "disagree": 1}, "mean_difference": 0.11, "mean_absolute_difference_as_percent_of_the_mean_size": 55.0, "mean_absolute_difference_in_changes_between_members_as_percent_of_their_mean_size": 366.7}, "RPBE against r²SCAN+rVV10": {"on_each_member's_sign": {"agree": 2, "disagree": 0}, "on_each_pair's_order": {"agree": 0, "disagree": 1}, "mean_difference": -0.055, "mean_absolute_difference_as_percent_of_the_mean_size": 57.5, "mean_absolute_difference_in_changes_between_members_as_percent_of_their_mean_size": 383.3}}}, {"quantity": "the saddle's energy from the gas, in eV", "methods_and_checks": ["Plane-wave PAW DFT on slabs in the DFT code, with no zero-point terms. A learned potential proposed the structures, r²SCAN+rVV10 converged them, and any other method is a single point on those. This sort of step hasn't been checked against measurements. Where 17 of our saddles' energies from the gas were set against experiments, mostly for small molecules on silicon and metals, r²SCAN+rVV10 was off by 0.38 eV on average (70% of their mean size), and too low in 16. On the same structures the error was 0.30 eV (55%) in rev-vdW-DF2, 0.28 eV (51%) in RPBE. RPBE has no dispersion term, so can put a state that dispersion binds, as it does a large adsorbed molecule, far too high. The methods' agreement is therefore also counted without it."], "members": [{"member": "H", "note": "Its radical was aimed by rule, with no wider search.", "r²SCAN+rVV10": 0.07, "HSE06-D3(BJ)": 0.24, "rev-vdW-DF2": 0.02, "RPBE": 0.23, "ωB97M-V": 0.39}, {"member": "O", "note": "Its own record lists a doubt. Its radical was aimed by rule, with no wider search.", "r²SCAN+rVV10": -0.08, "HSE06-D3(BJ)": 0.08, "rev-vdW-DF2": -0.2, "RPBE": -0.04, "ωB97M-V": 0.22}], "agreement": {"margin": 0.03, "all methods but RPBE": {"on_each_member's_sign": {"agree": 0, "disagree": 1, "too_close_to_tell": 1}, "on_each_pair's_order": {"agree": 1, "disagree": 0}}, "all methods": {"on_each_member's_sign": {"agree": 0, "disagree": 1, "too_close_to_tell": 1}, "on_each_pair's_order": {"agree": 1, "disagree": 0}}, "HSE06-D3(BJ) against r²SCAN+rVV10": {"on_each_member's_sign": {"agree": 1, "disagree": 1}, "on_each_pair's_order": {"agree": 1, "disagree": 0}, "mean_difference": 0.165, "mean_absolute_difference_as_percent_of_the_mean_size": 220.0, "mean_absolute_difference_in_changes_between_members_as_percent_of_their_mean_size": 6.7}, "rev-vdW-DF2 against r²SCAN+rVV10": {"on_each_member's_sign": {"agree": 1, "disagree": 0, "too_close_to_tell": 1}, "on_each_pair's_order": {"agree": 1, "disagree": 0}, "mean_difference": -0.085, "mean_absolute_difference_as_percent_of_the_mean_size": 113.3, "mean_absolute_difference_in_changes_between_members_as_percent_of_their_mean_size": 46.7}, "ωB97M-V against r²SCAN+rVV10": {"on_each_member's_sign": {"agree": 1, "disagree": 1}, "on_each_pair's_order": {"agree": 1, "disagree": 0}, "mean_difference": 0.31, "mean_absolute_difference_as_percent_of_the_mean_size": 413.3, "mean_absolute_difference_in_changes_between_members_as_percent_of_their_mean_size": 13.3}, "RPBE against r²SCAN+rVV10": {"on_each_member's_sign": {"agree": 2, "disagree": 0}, "on_each_pair's_order": {"agree": 1, "disagree": 0}, "mean_difference": 0.1, "mean_absolute_difference_as_percent_of_the_mean_size": 133.3, "mean_absolute_difference_in_changes_between_members_as_percent_of_their_mean_size": 80.0}}}, {"quantity": "the adsorption energy, in eV", "methods_and_checks": ["Plane-wave PAW DFT on slabs in the DFT code, with no zero-point terms. A learned potential proposed the structures, r²SCAN+rVV10 converged them, and any other method is a single point on those. This sort of step hasn't been checked against measurements. Where 17 of our saddles' energies from the gas were set against experiments, mostly for small molecules on silicon and metals, r²SCAN+rVV10 was off by 0.38 eV on average (70% of their mean size), and too low in 16. On the same structures the error was 0.30 eV (55%) in rev-vdW-DF2, 0.28 eV (51%) in RPBE. RPBE has no dispersion term, so can put a state that dispersion binds, as it does a large adsorbed molecule, far too high. The methods' agreement is therefore also counted without it."], "members": [{"member": "H", "note": "Its radical was aimed by rule, with no wider search.", "r²SCAN+rVV10": -0.09, "HSE06-D3(BJ)": -0.03, "rev-vdW-DF2": -0.08, "RPBE": 0.08, "ωB97M-V": 0.06}, {"member": "O", "note": "Its own record lists a doubt. Its radical was aimed by rule, with no wider search.", "r²SCAN+rVV10": -0.13, "HSE06-D3(BJ)": -0.04, "rev-vdW-DF2": -0.2, "RPBE": -0.09, "ωB97M-V": -0.02}], "agreement": {"margin": 0.03, "all methods but RPBE": {"on_each_member's_sign": {"agree": 0, "disagree": 1, "too_close_to_tell": 1}, "on_each_pair's_order": {"agree": 0, "disagree": 0, "too_close_to_tell": 1}}, "all methods": {"on_each_member's_sign": {"agree": 0, "disagree": 1, "too_close_to_tell": 1}, "on_each_pair's_order": {"agree": 0, "disagree": 0, "too_close_to_tell": 1}}, "HSE06-D3(BJ) against r²SCAN+rVV10": {"on_each_member's_sign": {"agree": 1, "disagree": 0, "too_close_to_tell": 1}, "on_each_pair's_order": {"agree": 0, "disagree": 0, "too_close_to_tell": 1}, "mean_difference": 0.075, "mean_absolute_difference_as_percent_of_the_mean_size": 68.2, "mean_absolute_difference_in_changes_between_members_as_percent_of_their_mean_size": 75.0}, "rev-vdW-DF2 against r²SCAN+rVV10": {"on_each_member's_sign": {"agree": 2, "disagree": 0}, "on_each_pair's_order": {"agree": 1, "disagree": 0}, "mean_difference": -0.03, "mean_absolute_difference_as_percent_of_the_mean_size": 36.4, "mean_absolute_difference_in_changes_between_members_as_percent_of_their_mean_size": 200.0}, "ωB97M-V against r²SCAN+rVV10": {"on_each_member's_sign": {"agree": 0, "disagree": 1, "too_close_to_tell": 1}, "on_each_pair's_order": {"agree": 1, "disagree": 0}, "mean_difference": 0.13, "mean_absolute_difference_as_percent_of_the_mean_size": 118.2, "mean_absolute_difference_in_changes_between_members_as_percent_of_their_mean_size": 100.0}, "RPBE against r²SCAN+rVV10": {"on_each_member's_sign": {"agree": 1, "disagree": 1}, "on_each_pair's_order": {"agree": 1, "disagree": 0}, "mean_difference": 0.105, "mean_absolute_difference_as_percent_of_the_mean_size": 95.5, "mean_absolute_difference_in_changes_between_members_as_percent_of_their_mean_size": 325.0}}}, {"quantity": "the reaction energy, in eV", "methods_and_checks": ["Plane-wave PAW DFT on slabs in the DFT code, with no zero-point terms. A learned potential proposed the structures, r²SCAN+rVV10 converged them, and any other method is a single point on those. This sort of step hasn't been checked against measurements. Where 17 of our saddles' energies from the gas were set against experiments, mostly for small molecules on silicon and metals, r²SCAN+rVV10 was off by 0.38 eV on average (70% of their mean size), and too low in 16. On the same structures the error was 0.30 eV (55%) in rev-vdW-DF2, 0.28 eV (51%) in RPBE. RPBE has no dispersion term, so can put a state that dispersion binds, as it does a large adsorbed molecule, far too high. The methods' agreement is therefore also counted without it."], "members": [{"member": "H", "note": "Its radical was aimed by rule, with no wider search.", "r²SCAN+rVV10": -0.21, "HSE06-D3(BJ)": -0.01, "rev-vdW-DF2": -0.21, "RPBE": -0.17, "ωB97M-V": -0.06}, {"member": "O", "note": "Its own record lists a doubt. Its radical was aimed by rule, with no wider search.", "r²SCAN+rVV10": -0.25, "HSE06-D3(BJ)": -0.07, "rev-vdW-DF2": -0.2, "RPBE": -0.21, "ωB97M-V": -0.02}], "agreement": {"margin": 0.03, "all methods but RPBE": {"on_each_member's_sign": {"agree": 0, "disagree": 0, "too_close_to_tell": 2}, "on_each_pair's_order": {"agree": 0, "disagree": 1}}, "all methods": {"on_each_member's_sign": {"agree": 0, "disagree": 0, "too_close_to_tell": 2}, "on_each_pair's_order": {"agree": 0, "disagree": 1}}, "HSE06-D3(BJ) against r²SCAN+rVV10": {"on_each_member's_sign": {"agree": 1, "disagree": 0, "too_close_to_tell": 1}, "on_each_pair's_order": {"agree": 1, "disagree": 0}, "mean_difference": 0.19, "mean_absolute_difference_as_percent_of_the_mean_size": 82.6, "mean_absolute_difference_in_changes_between_members_as_percent_of_their_mean_size": 50.0}, "rev-vdW-DF2 against r²SCAN+rVV10": {"on_each_member's_sign": {"agree": 2, "disagree": 0}, "on_each_pair's_order": {"agree": 0, "disagree": 0, "too_close_to_tell": 1}, "mean_difference": 0.025, "mean_absolute_difference_as_percent_of_the_mean_size": 10.9, "mean_absolute_difference_in_changes_between_members_as_percent_of_their_mean_size": 125.0}, "ωB97M-V against r²SCAN+rVV10": {"on_each_member's_sign": {"agree": 1, "disagree": 0, "too_close_to_tell": 1}, "on_each_pair's_order": {"agree": 0, "disagree": 1}, "mean_difference": 0.19, "mean_absolute_difference_as_percent_of_the_mean_size": 82.6, "mean_absolute_difference_in_changes_between_members_as_percent_of_their_mean_size": 200.0}, "RPBE against r²SCAN+rVV10": {"on_each_member's_sign": {"agree": 2, "disagree": 0}, "on_each_pair's_order": {"agree": 1, "disagree": 0}, "mean_difference": 0.04, "mean_absolute_difference_as_percent_of_the_mean_size": 17.4, "mean_absolute_difference_in_changes_between_members_as_percent_of_their_mean_size": 0.0}}}]}